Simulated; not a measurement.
{"formula": "CaCuAs", "space_group": "P6_3/mmc", "property": "electric field gradients and quadrupole couplings", "method": {"name": "r²SCAN", "program": "dft", "known_error": "In our tests on 74 crystals, 83 quadrupole couplings of various elements lay typically 10% from the measured ones, and within 25% four times in five, though small ones can be far off."}, "notes": ["The gradients are for atoms at rest. Vzz is the tensor's principal value of largest size. A coupling is the size of eQVzz/h, for the isotope's tabulated quadrupole moment Q (Stone, IAEA, INDC(NDS)-0833, 2021)."], "caution": "The crystal's structure or ground state is in some doubt; see the notes after the results.", "values": {"sites": {"Ca": {"Vzz_1e21_V_per_m2": -0.33, "asymmetry": 0.0, "isotope": "43Ca", "quadrupole_coupling_size_MHz": 0.325, "highest_NQR_line_MHz": 0.07}, "Cu": {"Vzz_1e21_V_per_m2": 9.84, "asymmetry": 0.0, "Vzz_axis": "along c", "isotope": "63Cu", "quadrupole_coupling_size_MHz": 52.3, "highest_NQR_line_MHz": 26.2}, "As": {"Vzz_1e21_V_per_m2": -3.06, "asymmetry": 0.0, "isotope": "75As", "quadrupole_coupling_size_MHz": 23.0, "highest_NQR_line_MHz": 11.5}}}, "structure": {"cell": {"a": 4.158, "c": 7.945}, "sites": [["Ca", "2a", 0, 0, 0], ["Cu", "2c", "1/3", "2/3", 0.25], ["As", "2d", "1/3", "2/3", 0.75]], "relaxed_in": "r²SCAN", "starting_structure": "a calculated one from the Materials Project"}, "ground_state": {"method": "r²SCAN", "program": "dft", "energy_above_hull_meV_per_atom": 0, "magnetic_order": "none"}, "notes_on_the_results": {"notes": ["By Löwdin's projections, Cu's d orbitals hold 9.77 electrons, and dxy + dx²−y² − (dxz + dyz)/2 − dz² is −0.04, with z along the axis of Vzz. These counts move charge from anions to cations, so they compare only between sites with like neighbours, and to about 0.03 electron. A positive imbalance makes Vzz more positive, but uneven p orbitals, which aren't counted, often outweigh it.", "The remaining notes are on the crystal's structure and ground state.", "In r²SCAN, a gap as narrow as this crystal's is often half the real one, or less."]}, "run_times": {"this_property": ["r²SCAN single point with electric field gradients (6 atoms, 405 k-points): 3 s on 4 vCPUs (AMD EPYC).", "r²SCAN single point (6 atoms, 405 k-points): 9 s on 4 vCPUs (Intel Xeon).", "Together these used 48 vCPU-seconds."]}}